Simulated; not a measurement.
{"formula": "SrNi4P2", "space_group": "Cmmm", "property": "relaxed structure and formation energy", "method": {"name": "r²SCAN", "program": "dft", "known_error": "On compounds other than oxides and halides in our tests, it missed measured formation enthalpies by 0.06 eV per atom and volumes by 1.6% on average. Its competing phases and elements may have used any of our builds. Put on one zero, their energies agreed within 0.13 meV per atom in nine of ten, but about one magnetic run in fifty ended in another state."}, "notes": ["A learned potential took the relaxation's first steps, and DFT finished it. No distortion of lower symmetry was looked for, except any that an order of spins or orbitals brings, so the crystal may be unstable against one.", "The hull is built from a list of measured and predicted phases of these elements, in the same method. Most of those were relaxed by a learned potential and then loosely by DFT, which in a few left the potential's cell as it was.", "In our tests the cohesive energies of 22 transition metals missed by 0.4 eV per atom on average, and a compound carries its elements' errors in proportion.", "The states at the Fermi level are averaged over about 0.1 eV.", "A label such as Ni1 counts that element's sites, in the structure's order.", "The formation energy is relative to fcc Sr (ferromagnetic in r²SCAN, unlike the real metal; the moments lower that metal by about 8 meV per Sr atom), ferromagnetic fcc Ni and black P (measured enthalpies usually start from red P or else from white P, which lies higher).", "Our list of phases has no other structure of this formula, so none was compared."], "structure": {"cell": {"a": 3.897, "b": 13.765, "c": 3.894}, "sites": [["Sr", "2a", 0, 0, 0], ["Ni", "4i", 0, 0.3067, 0], ["Ni", "4j", 0, 0.1936, 0.5], ["P", "4j", 0, 0.3765, 0.5]], "relaxed_in": "r²SCAN", "before_relaxation": {"source": "a calculated one from the Alexandria database", "space_group": "Cmmm", "cell": {"a": 3.942, "b": 13.686, "c": 3.948}, "sites": [["Sr", "2a", 0, 0, 0], ["Ni", "4i", 0, 0.3082, 0], ["Ni", "4j", 0, 0.1924, 0.5], ["P", "4j", 0, 0.3779, 0.5]]}}, "values": {"formation_energy_eV_per_atom": -0.635, "energy_above_hull_meV_per_atom": 72, "cohesive_energy_eV_per_atom": 4.52, "band_gap_eV": 0.0, "states_at_fermi_level_per_eV_per_atom": 0.8, "unenhanced_sommerfeld_coefficient_mJ_per_K2_per_mol_of_atoms": 1.89, "density_g_per_cm3": 6.11, "volume_Å3_per_atom": 14.92, "magnetic_order": "none", "dimensions_of_bonding": 3, "is_polar": false, "nearest_neighbours_Å": {"Ni–P": 2.17, "Sr–P": 3.24}, "neighbours": {"Sr": "8 P at 3.24 Å [SrP₈ cube]", "Ni1": "2 P at 2.17 Å (128° apart) and 8 Ni (2 at 2.49, 2 at 2.50 and 4 at 2.75 Å)", "Ni2": "3 P (2 at 2.17 and 1 at 2.52 Å, the nearest two 127° apart) and 8 Ni (4 at 2.49 and 4 at 2.75 Å)", "P": "5 Ni (4 at 2.17 and 1 at 2.52 Å) and 4 Sr at 3.24 Å"}, "shortest_distances_of_other_pairs_Å": {"Sr–Ni": 3.3, "Sr–Sr": 3.89}, "lowest_mixture_of_other_formulas": [{"formula": "SrNi5P3", "space_group": "Cmcm", "share_of_atoms": 0.643, "formation_energy_eV_per_atom": -0.764, "structure_is_from": "the Materials Project"}, {"formula": "SrNiP", "space_group": "Cmce", "share_of_atoms": 0.214, "formation_energy_eV_per_atom": -1.005, "structure_is_by_analogy": true}, {"formula": "Ni", "share_of_atoms": 0.143}], "energy_above_that_mixture_meV_per_atom": 72}, "notes_on_the_results": {"notes": ["Through its 8 P, Sr shares faces with 4 Sr, edges with 4 Sr and 8 Ni, and corners with 24 Ni. Through its 2 P, Ni1 shares edges with 2 Sr, and corners with 4 Sr and 8 Ni (Ni–P–Ni 64 to 128°). Through its 3 P, Ni2 shares edges with 2 Sr and 2 Ni, and corners with 8 Sr and 8 Ni (Ni–P–Ni 64 to 127°).", "No lower state came from starting with parallel or opposed spins. The first, coarse run had moments, which died in the relaxation."]}, "run_times": {"relaxation_and_ground_state": ["The learned potential PET-OMat, first guess at the structure, which DFT may not use (7 atoms): 11 s on 4 vCPUs (AMD EPYC).", "r²SCAN single point, 9 runs: from 8 s (7 atoms, 336 k-points, light settings) to 37 s (14 atoms, 168 k-points, spin-polarised, light settings) on 4 vCPUs, summing to 2.8 min.", "r²SCAN single point, 3 runs (14 atoms, 192 k-points, spin-polarised, light settings): 7 to 12 s each on 16 vCPUs (AMD EPYC), summing to 29 s.", "r²SCAN relaxation, 2 runs (7 atoms, 384 k-points, spin-polarised, 7 steps): 11 to 19 s each on 16 vCPUs.", "r²SCAN single point with band energies (7 atoms, 400 k-points, bands at 351 k-points): 6 s on 16 vCPUs (AMD EPYC).", "Together these used 29 vCPU-minutes."]}}